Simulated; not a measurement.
{"formula": "Au9In4", "space_group": "P-43m", "property": "Mössbauer parameters", "of": {"nucleus": "197Au"}, "method": {"name": "r²SCAN", "program": "dft", "known_error": "Those of linear gold(I) were 11 to 38% too small, and those of square-planar gold(III) up to 1.9 mm/s off, most of all where the measured one is near zero."}, "notes": ["Spin–orbit coupling is left out, which can move the gradients at and beside Au and In. In our tests it moved some heavy elements' by next to nothing, and Bi's in Bi₂Se₃ by over half.", "Where the asymmetry is near 1, the signs and Vzz's axis say little."], "caution": "Some of these results are doubtful; see the notes after them.", "structure": {"cell": {"a": 9.945}, "sites": [["Au", "4e", 0.1086, 0.1086, 0.1086], ["Au", "4e", 0.3429, 0.3429, 0.3429], ["Au", "4e", 0.8187, 0.8187, 0.8187], ["Au", "6f", 0.3576, 0, 0], ["Au", "6g", 0.1384, 0.5, 0.5], ["Au", "12i", 0.1819, 0.1819, 0.5244], ["In", "4e", 0.6319, 0.6319, 0.6319], ["In", "12i", 0.3086, 0.3086, 0.0365]], "relaxed_in": "r²SCAN", "starting_structure": "a measured one from the Crystallography Open Database"}, "values": {"sites": {"Au1": {"isomer_shift_mm_per_s": null, "quadrupole_splitting_mm_per_s": 1.18, "Vzz_1e21_V_per_m2": 11.1, "asymmetry": 0, "Vzz_axis": "along ⟨111⟩"}, "Au2": {"isomer_shift_mm_per_s": null, "quadrupole_splitting_mm_per_s": 1.31, "Vzz_1e21_V_per_m2": 12.3, "asymmetry": 0, "Vzz_axis": "along ⟨111⟩"}, "Au3": {"isomer_shift_mm_per_s": null, "quadrupole_splitting_mm_per_s": -0.04}, "Au4": {"isomer_shift_mm_per_s": null, "quadrupole_splitting_mm_per_s": 1.36, "Vzz_1e21_V_per_m2": 11.6, "asymmetry": 0.82, "Vzz_axis": "along ⟨110⟩"}, "Au5": {"isomer_shift_mm_per_s": null, "quadrupole_splitting_mm_per_s": -1.17, "Vzz_1e21_V_per_m2": -10.4, "asymmetry": 0.62, "Vzz_axis": "along ⟨100⟩ (towards a neighbouring Au)"}, "Au6": {"isomer_shift_mm_per_s": null, "quadrupole_splitting_mm_per_s": 1.58, "Vzz_1e21_V_per_m2": 12.9, "asymmetry": 0.98}}}, "ground_state": {"method": "r²SCAN", "program": "dft", "energy_above_hull_meV_per_atom": 23, "magnetic_order": "none"}, "notes_on_the_results": {"notes": ["The parameters are for atoms at rest. Velocities are for the γ ray of 77.3 keV. The splitting has the sign of eQVzz, for the ground level's tabulated quadrupole moment Q of +547 mb (Stone, IAEA, INDC(NDS)-0833, 2021). A site's number counts its element's sites in the structure's order.", "At Au1 the isomer shift comes out as +0.60 mm/s.", "At Au2 the isomer shift comes out as +0.23 mm/s.", "At Au3 the isomer shift comes out as −0.28 mm/s.", "At Au3, a coarser mesh of k-points changes the quadrupole splitting by 0.02 mm/s.", "So its gradient, in 10²¹ V/m², isn't given as a value: Vzz = −0.35 along ⟨111⟩ and η = 0.", "At Au4 the isomer shift comes out as −0.84 mm/s.", "At Au5 the isomer shift comes out as +0.47 mm/s.", "At Au6 the isomer shift comes out as +1.45 mm/s.", "At Au6 the asymmetry is so near 1 that the quadrupole splitting and Vzz have no sign.", "By Löwdin's projections in the DFT code, Au2's d orbitals hold 9.69 electrons, and dxy + dx²−y² − (dxz + dyz)/2 − dz² is +0.01, with z along the axis of Vzz; Au4's d orbitals hold 9.74 electrons, and dxy + dx²−y² − (dxz + dyz)/2 − dz² is 0.00, with z along the axis of Vzz; Au6's d orbitals hold 9.70 electrons, and dxy + dx²−y² − (dxz + dyz)/2 − dz² is −0.01, with z along the axis of Vzz. These counts move charge from anions to cations, so they compare only between sites with like neighbours, and to about 0.03 electron. A positive imbalance makes Vzz more positive, but uneven p orbitals, which aren't counted, often outweigh it.", "The isomer shift is against a source in Pt, from the density at the nucleus by a straight line that is fitted to the measured shifts of 12 sites. It misses those by nearly a fifth of their range, so the shift isn't given as a value."]}, "run_times": {"this_property": ["r²SCAN single point with electric field gradients (52 atoms, 108 k-points): 73 s on 4 vCPUs (AMD EPYC).", "r²SCAN single point with electric field gradients on a coarser k-mesh as a check (52 atoms, 54 k-points): 1.7 min on 4 vCPUs (Intel Xeon).", "r²SCAN single point (52 atoms, 5×5×5 k-mesh): 3.0 min on 16 vCPUs (Intel Xeon).", "Together these used 60 vCPU-minutes."]}}